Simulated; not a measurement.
{"formula": "Np6PuN12", "space_group": "R-3", "property": "Bader charges", "method": {"name": "r²SCAN, with Bader's analysis of the density", "program": "our DFT code", "known_error": "In our tests on over 100 crystals, our DFT code's and VASP's mean charges of an element differed by 0.01 e in the median, and by about 0.3 e at most, in perchlorates, where our DFT code's match a calculation with all the electrons."}, "notes": ["A Bader charge is not an oxidation state: in a salt it's usually smaller, and in an alloy it also counts how the atoms share the space.", "Our own script averages the atoms' charges, and gives any maximum of the density on a bond between two like atoms of a non-metal or metalloid to those atoms.", "Electrons between the atoms, as in an electride, count as an atom's unless the density has a maximum there.", "The values leave out spin–orbit coupling.", "The remaining notes are on the crystal's structure and ground state.", "A partly filled 5f shell has several states in r²SCAN, and a calculation can end in one that is up to 0.1 eV per atom above the lowest, with another gap and another ranking of the magnetic orders. In our tests, r²SCAN's volumes for metals with moments on uranium, plutonium or americium ran from 6% too small to 15% too large.", "The ground state's moments on neptunium and plutonium are the spins alone, without the orbital moments that spin–orbit coupling brings. The real moments on neptunium and plutonium, and their order, may be quite different, and in many such metals they vanish.", "r²SCAN can give a metal moments that are too large, or that the real one lacks, and can choose the wrong order."], "values": {"mean_charges_e": {"Np": 2.32, "Pu": 2.2, "N": -1.34}, "mean_basin_volumes_Å3": {"Np": 15.8, "Pu": 15.4, "N": 12.6}}, "structure": {"cell": {"a": 9.953, "c": 9.125}, "sites": [["Np", "18f", 0.0456, 0.2551, 0.6588], ["Pu", "3a", 0, 0, 0], ["N", "18f", 0.0294, 0.2254, 0.3999], ["N", "18f", 0.0396, 0.2122, 0.8899]], "relaxed_in": "r²SCAN", "starting_structure": "a calculated one from the Alexandria database"}, "ground_state": {"method": "r²SCAN", "program": "our DFT code", "energy_above_hull_meV_per_atom": 20, "magnetic_order": "ferromagnetic"}, "notes_on_the_results": {"notes": ["The remaining notes are on the crystal's structure and ground state.", "Spin–orbit coupling, which is left out, splits the 5f bands of neptunium and plutonium, and DFT can miss strong correlation in them, so the real states at the Fermi level may be quite different."]}, "run_times": {"this_property": ["Our DFT code, r²SCAN single point with Bader charges (19 atoms, 325 k-points, spin-polarised): 13 min on 16 vCPUs (Intel Xeon)."]}}